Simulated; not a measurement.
{"formula": "K2NaScBr6", "space_group": "P2_1/c", "property": "refractive index and optical absorption", "method": {"name": "r²SCAN+rVV10 by independent particles, moved to HSE06's gap, without excitons, local fields, phonons or spin–orbit coupling", "program": "dft", "known_error": "In our tests on 54 crystals with direct gaps over 1.2 eV, it missed the refractive index measured below the gap by 3% on average, while Abbe numbers were about a quarter too high, and absorption near the edge was often only half the measured."}, "notes": ["The onsets rest on HSE06's gap, which is too narrow in such halides, and leave out excitons, which lower a real edge and so take back part of that error. In our tests on five, that gap lay from 1.5 eV under the measured edge of absorption to 0.3 above it.", "The remaining notes are on the crystal's structure and ground state.", "The gap of a halide in r²SCAN+rVV10 is typically 25 to 35% too narrow, by our tests."], "caution": "Some of these results are doubtful; see the notes after them.", "structure": {"cell": {"a": 7.322, "b": 7.793, "c": 12.869, "beta": 124.26}, "sites": [["K", "4e", 0.2215, 0.0816, 0.7508], ["Na", "2a", 0, 0, 0], ["Sc", "2d", 0.5, 0, 0.5], ["Br", "4e", 0.1544, 0.1822, 0.4527], ["Br", "4e", 0.2759, 0.7094, 0.4532], ["Br", "4e", 0.3578, 0.0179, 0.2607]], "relaxed_in": "r²SCAN+rVV10", "starting_structure": "a calculated one from the Open Quantum Materials Database"}, "values": {"refractive_index_at_long_wavelengths": 1.78, "electronic_permittivity": 3.17, "refractive_index_at_589_nm": 1.82, "birefringence_at_long_wavelengths": 0.005, "birefringence_at_589_nm": 0.006, "abbe_number": 26, "onset_of_direct_absorption_at_1_per_μm_eV": 4.81, "onset_above_band_gap_eV": 0.03, "onset_of_direct_absorption_at_10_per_μm_eV": 4.88, "direct_absorption_at_589_nm_per_μm": 0, "efficiency_of_an_ideal_solar_cell_0.5_μm_thick_by_direct_absorption_percent": 0.0}, "ground_state": {"method": "r²SCAN+rVV10", "program": "dft", "energy_above_hull_meV_per_atom": 0, "magnetic_order": "none"}, "notes_on_the_results": {"notes": ["Every transition is moved up by 1.00 eV, which makes the least direct gap 4.78 eV, as in HSE06. That is also its band gap.", "The transition across r²SCAN+rVV10's least direct gap, at Γ, is weak: its Kane energy 2|p|²/m is 0.28 eV, as a mean over polarisations. Several states lie at each end, and the Kane energy is summed over those at one end. The first transition at that point whose mean Kane energy is 1 eV or more lies 0.10 eV higher. But absorption is strong just above that gap, so the transition across the least direct gap doesn't describe the edge.", "The polarisations' onsets lie close together: their spread, from where one reaches 1 per μm to where all do, is 0.02 eV.", "Up to 12 eV, the mean ε₂, smoothed by 0.1 eV, has 5 peaks, of which the lowest in energy and the most prominent are 3.9 at 5.1 eV, 2.9 at 6.3 eV, 3.2 at 7.6 eV and 4.2 at 10.3 eV.", "Spin–orbit coupling, which is left out, narrows the least direct gap by 0.17 eV, and may move the onsets by as much.", "The remaining notes are on the crystal's structure and ground state.", "An estimate puts this formula's other structure higher. It rests on a stored DFT result in the DFT code's r²SCAN, shifted by a fit to the scale of the DFT code's r²SCAN+rVV10. Only the shift depends on a structure that a learned potential relaxed."]}, "run_times": {"this_property": ["HSE06 single point with band energies (20 atoms, 8 k-points, bands at 5 k-points): 35 s on 16 vCPUs (Intel Xeon).", "r²SCAN+rVV10 single point with independent-particle optics (20 atoms, 36 k-points, 196 bands, k·p interpolation between the k-points): 39 s on 16 vCPUs (Intel Xeon).", "r²SCAN+rVV10 single point with independent-particle optics (20 atoms, 36 k-points, 1 k-point for the optics, 61 empty bands): 22 s on 16 vCPUs (Intel Xeon).", "Together these used 26 vCPU-minutes."]}}